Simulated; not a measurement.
{"subject": "A step of wet etching: the Si–N bond of Si(OH)₃–NHSiH₃, attacked in water by F⁻, with 3 further water molecules", "context": "The cluster is a free molecule that stands for one site of silicon nitride, with no lattice to hold it. The etchant is met in ammonium fluoride and buffered HF. Clusters and etchants are crossed systematically, so this needn't be a workable etch, and one step's rate isn't a film's etch rate.", "cluster_smiles": "O[Si:1](O)(O)[NH:2][SiH3]", "etchant_smiles": "[F-:3]", "numbered_atoms": "1 is the centre, 2 leaves it, and 3 or an atom like it attacks. Protons on N, O, S and halogens are free to move, so the names are of the starting forms.", "total_charge": -1, "method": {"search": "A learned potential (OrbMol-v2), with a correction for the solvent that we fitted to DFT, searched at random for the complexes, intermediates and saddles, with protons passing directly or by way of the other molecules. It kept only paths on which the named etchant breaks the named bond, though a water may bind the centre too, and which leave the cluster's other bonds whole. So an attack by another of the molecules, on another bond or on a capping group may be faster. Most of that search ran on a quicker network that we taught to copy the potential, which then refined the lowest. All structures are closed shells, so no path by way of radicals, or of the solid's own electrons and holes, was searched.", "structures_and_vibrations": "B3LYP-D4 in PySCF, in a C-PCM continuum of water with SMD's radii (but at least 2 Å for metals), then converged the lowest candidates, followed each saddle downhill to both its ends by relaxations in short steps, and gave the vibrations, by differences of its forces. Its basis is def2-SVP on H to F, and def2-TZVP on heavier atoms without the main groups' f functions, with diffuse functions on N, chalcogens and halogens. Every structure, vibration and energy here is from DFT or beyond. ", "energies": "Final energies are single points by PySCF, in the def2-TZVPD basis with density fitting, in SMD's continuum of water at 25 °C, with SMD18's radii for Br and I and at least 2 Å for each metal. Elements past Kr have def2's scalar-relativistic core potentials, and there is no other relativity, no spin–orbit coupling and no counterpoise correction. The second continuum is C-PCM, with 1.2 times the van der Waals radii (1.32 Å for H, and at least 2.4 Å for metals) and no surface tensions. The values in a vacuum are on the same structures. There most ions with two or more negative charges don't bind their last electrons, which only the basis holds in. CCSD(T) is a composite estimate of its basis limit in a vacuum, with ωB97M-V's solvation energy added: Hartree–Fock in quadruple zeta, MP2's correlation extrapolated from triple and quadruple zeta (both by PySCF), and Psi4's DLPNO-CCSD(T) less its local MP2 in triple zeta, with its normal cut-offs, but for a tight one on pairs and looser ones on triples. The bases are jun-cc-pV(n+d)Z for H, B to F and Al to Cl, cc-pwCVnZ for the d block, and aug-cc-pwCVnZ less its highest diffuse shell for the heavier p block, with core potentials from Cu on. The d block's outer cores and the heavier p block's d shells are correlated, and other cores are frozen. On 14 small reactions of ours, the local approximation was 0.014 eV (0.6% of their mean size) from canonical CCSD(T) on average, and at most 0.04 eV (3%), and bound every complex a little too weakly.", "charges_and_bond_orders": "Charges, Wiberg's bond orders (both in intrinsic atomic orbitals) and frontier levels are ωB97M-V's in SMD. Atoms are numbered by their lines in that point's own structure, and angles are in degrees.", "free_energies": "A free energy adds to each method's energy the zero-point and thermal terms of a rigid rotor and harmonic oscillator, with Grimme's free-rotor entropy for soft modes, at 1 mol/L. Each state is the lowest arrangement that was found for it, with no symmetry number or entropy of conformers, so values are for one bond. Changes of conformer and of hydrogen bonds, the moves of protons away from an intermediate's centre or within the reactants' and products' complexes, and a metal's uptake of water are all taken to be fast.", "barriers_and_rates": "The barrier is the largest rise in free energy along the path, from the separate reactants, their complex, or any intermediate that is reached before that rise's top. B3LYP-D4, with estimated thermal terms, judges which minima off the path are so reached. But where such a minimum seemed deep enough to raise the barrier, and its way in lay within about 30 kJ/mol of that top, ωB97M-V at 25 °C settles it for all methods. Every method's barrier is along the path that is lowest by ωB97M-V, which needn't be its own lowest. Rates are Eyring's, with no tunnelling or recrossing. The continuum is that of pure water at 25 °C at every temperature, which is a rough stand-in for a hot or concentrated bath, and its own entropy is counted in the energy. Bringing molecules together costs a gas's entropy here, so a barrier from the separate reactants probably grows too fast with temperature, by roughly 15 kJ/mol in 100 K, and these rates give no reliable activation energy."}, "known_errors": "These calculations missed their check against measurements, in every method. On 31 measured rates of molecules in water, ωB97M-V's barriers are 13 kJ/mol (17%) off on average, which is over a hundredfold in rate. It orders 49 of 53 clearly different pairs of molecules' rates rightly, but its differences are about as far off as the measured ones are large. Against 19 etch rates of Si, Ge and their compounds, each taken as one site's barrier, it's 27 kJ/mol (30%) off, and orders only 16 of 21 clear pairs rightly, so it doesn't predict selectivities. Its 22 activation energies are 30 kJ/mol (51%) too low on average. No molecule tested an oxidation, fluoride's attack on Si, or any bond of Si or Ge but Si–O, and nothing tested HfO₂, ZrO₂, a low-k film or any III–V compound but AlN. For Si–N bonds, ωB97M-V's barriers are 38 kJ/mol (40%) too low on average against six etch rates of silicon nitride, and they wrongly make it faster than silica in dilute HF. In our own tests, three new searches in place of the one, with an earlier and less thorough way of following them up, moved 102 barriers by 4 kJ/mol (6%) on average, 13 of them by over 10, and by at most 26. Converging and vibrating the structures again in a triple-zeta basis on every atom moved 21 smaller cases' barriers by 1.2 kJ/mol (1.4%) on average, and by at most 4. The forces leave out the grid's response. Adding it, on a finer grid, moved 34 structures' free energies by 0.3 kJ/mol on average (0.4% of a typical barrier), and by at most 3.", "separate_reactants": {"about": "The zero of every level is the cluster alone at 1 mol/L, and the etchant together with its waters at 1 mol/L, each in the continuum.", "cluster": {"centre": "Si2", "centre's_charge": 1.91, "centre's_neighbours": [{"atoms": "Si2–N5", "group": "NH(Si), which leaves", "length_ang": 1.702, "bond_order": 0.78, "charge": -1.22, "hydrogen_bonds_accepted": 0}, {"atoms": "Si2–O1", "group": "OH", "length_ang": 1.643, "bond_order": 0.74, "charge": -0.91, "hydrogen_bonds_accepted": 0, "angle_from_the_leaving_atom": 114}, {"atoms": "Si2–O3", "group": "OH", "length_ang": 1.643, "bond_order": 0.74, "charge": -0.91, "hydrogen_bonds_accepted": 0, "angle_from_the_leaving_atom": 103}, {"atoms": "Si2–O4", "group": "OH", "length_ang": 1.643, "bond_order": 0.74, "charge": -0.91, "hydrogen_bonds_accepted": 0, "angle_from_the_leaving_atom": 115}], "highest_filled_eV": -9.897, "lowest_empty_eV": 0.642}, "etchant_with_its_waters": {"molecules": "F⁻ + 3 H₂O", "highest_filled_eV": -11.043, "imaginary_modes_counted_as_real_per_cm": ["44i"]}}, "mechanism": "associative: the centre takes a new group, and the bond breaks afterwards", "lowest_path_found": [{"point": "the reactants' complex", "molecules": "Si₂H₇NO₃ + F⁻ + 3 H₂O", "free_energy_at_25_C_kJ_per_mol": {"ωB97M-V": 13.2, "PBE0-D3(BJ)": 7.5, "r²SCAN-D4": 3.3, "LC-ωPBE-D3(BJ)": 17.3, "CCSD(T)": 16.9, "ωB97M-V in C-PCM": 4.5}, "energy_without_thermal_terms_by_ωB97M-V_kJ_per_mol": -59.2, "centre": "Si2", "centre's_charge": 1.88, "centre's_neighbours": [{"atoms": "Si2–N5", "group": "NH(Si), which leaves", "length_ang": 1.711, "bond_order": 0.76, "charge": -1.21, "hydrogen_bonds_accepted": 0}, {"atoms": "Si2–O1", "group": "OH", "length_ang": 1.638, "bond_order": 0.77, "charge": -0.96, "hydrogen_bonds_accepted": 0, "angle_from_the_leaving_atom": 111}, {"atoms": "Si2–O3", "group": "OH", "length_ang": 1.643, "bond_order": 0.75, "charge": -0.95, "hydrogen_bonds_accepted": 0, "angle_from_the_leaving_atom": 108}, {"atoms": "Si2–O4", "group": "OH", "length_ang": 1.643, "bond_order": 0.74, "charge": -0.95, "hydrogen_bonds_accepted": 0, "angle_from_the_leaving_atom": 106}]}, {"point": "saddle 1", "what": "Between the two ends of its descents, Si2–F7 forms.", "unstable_mode_per_cm": "126i", "that_mode_mostly_changes": ["Si2–F7"], "free_energy_at_25_C_kJ_per_mol": {"ωB97M-V": 38.5, "PBE0-D3(BJ)": 47.1, "r²SCAN-D4": 36.4, "LC-ωPBE-D3(BJ)": 48.6, "CCSD(T)": 44.3, "ωB97M-V in C-PCM": 40.4}, "energy_without_thermal_terms_by_ωB97M-V_kJ_per_mol": -41.9, "centre": "Si2", "centre's_charge": 1.86, "centre's_neighbours": [{"atoms": "Si2–N5", "group": "NH(Si), which leaves", "length_ang": 1.733, "bond_order": 0.72, "charge": -1.18, "hydrogen_bonds_accepted": 1}, {"atoms": "Si2–O1", "group": "OH", "length_ang": 1.665, "bond_order": 0.71, "charge": -0.92, "hydrogen_bonds_accepted": 0, "angle_from_the_leaving_atom": 121}, {"atoms": "Si2–O3", "group": "OH", "length_ang": 1.658, "bond_order": 0.73, "charge": -0.93, "hydrogen_bonds_accepted": 0, "angle_from_the_leaving_atom": 119}, {"atoms": "Si2–O4", "group": "OH", "length_ang": 1.689, "bond_order": 0.66, "charge": -0.95, "hydrogen_bonds_accepted": 0, "angle_from_the_leaving_atom": 97}, {"atoms": "Si2–F7", "group": "F", "length_ang": 2.166, "bond_order": 0.21, "charge": -0.64, "hydrogen_bonds_accepted": 2, "angle_from_the_leaving_atom": 80}]}, {"point": "intermediate 1", "what": "an adduct", "molecules": "Si₂H₇NO₃F⁻ + 3 H₂O", "free_energy_at_25_C_kJ_per_mol": {"ωB97M-V": 27.8, "PBE0-D3(BJ)": 32.3, "r²SCAN-D4": 24.1, "LC-ωPBE-D3(BJ)": 37.1, "CCSD(T)": 29.4, "ωB97M-V in C-PCM": 18.3}, "energy_without_thermal_terms_by_ωB97M-V_kJ_per_mol": -56.6, "centre": "Si2", "centre's_charge": 1.86, "centre's_neighbours": [{"atoms": "Si2–N5", "group": "NH(Si), which leaves", "length_ang": 1.737, "bond_order": 0.74, "charge": -1.19, "hydrogen_bonds_accepted": 0}, {"atoms": "Si2–O1", "group": "OH", "length_ang": 1.697, "bond_order": 0.66, "charge": -0.89, "hydrogen_bonds_accepted": 1, "angle_from_the_leaving_atom": 120}, {"atoms": "Si2–O3", "group": "OH", "length_ang": 1.762, "bond_order": 0.53, "charge": -0.89, "hydrogen_bonds_accepted": 1, "angle_from_the_leaving_atom": 92}, {"atoms": "Si2–O4", "group": "OH", "length_ang": 1.702, "bond_order": 0.66, "charge": -0.9, "hydrogen_bonds_accepted": 1, "angle_from_the_leaving_atom": 122}, {"atoms": "Si2–F7", "group": "F", "length_ang": 1.76, "bond_order": 0.46, "charge": -0.67, "hydrogen_bonds_accepted": 0, "angle_from_the_leaving_atom": 90}]}, {"point": "saddle 2", "what": "Between the two ends of its descents, H22 moves from O10 to N5.", "unstable_mode_per_cm": "1026i", "that_mode_mostly_changes": ["O10–H22", "N5–H22"], "free_energy_at_25_C_kJ_per_mol": {"ωB97M-V": 64.8, "PBE0-D3(BJ)": 60.4, "r²SCAN-D4": 48.3, "LC-ωPBE-D3(BJ)": 68.7, "CCSD(T)": 68.8, "ωB97M-V in C-PCM": 60.3}, "energy_without_thermal_terms_by_ωB97M-V_kJ_per_mol": -12.9, "centre": "Si2", "centre's_charge": 1.87, "centre's_neighbours": [{"atoms": "Si2–N5", "group": "NH₂(Si), which leaves", "length_ang": 1.908, "bond_order": 0.49, "charge": -1.05, "hydrogen_bonds_accepted": 0}, {"atoms": "Si2–O1", "group": "OH", "length_ang": 1.664, "bond_order": 0.73, "charge": -0.94, "hydrogen_bonds_accepted": 0, "angle_from_the_leaving_atom": 95}, {"atoms": "Si2–O3", "group": "OH", "length_ang": 1.694, "bond_order": 0.65, "charge": -0.89, "hydrogen_bonds_accepted": 1, "angle_from_the_leaving_atom": 87}, {"atoms": "Si2–O4", "group": "OH", "length_ang": 1.685, "bond_order": 0.69, "charge": -0.93, "hydrogen_bonds_accepted": 0, "angle_from_the_leaving_atom": 89}, {"atoms": "Si2–F7", "group": "F", "length_ang": 1.74, "bond_order": 0.48, "charge": -0.66, "hydrogen_bonds_accepted": 0, "angle_from_the_leaving_atom": 175}], "other_changing_bonds": [{"atoms": "N5–H22", "length_ang": 1.26, "bond_order": 0.47}, {"atoms": "O10–H22", "length_ang": 1.269, "bond_order": 0.39}]}, {"point": "intermediate 2", "what": "an adduct", "molecules": "Si₂H₈NO₃F + OH⁻ + 2 H₂O", "free_energy_at_25_C_kJ_per_mol": {"ωB97M-V": 60.4, "PBE0-D3(BJ)": 58.3, "r²SCAN-D4": 46.4, "LC-ωPBE-D3(BJ)": 65.7, "CCSD(T)": 64.9, "ωB97M-V in C-PCM": 55.6}, "energy_without_thermal_terms_by_ωB97M-V_kJ_per_mol": -23.7, "centre": "Si2", "centre's_charge": 1.89, "centre's_neighbours": [{"atoms": "Si2–N5", "group": "NH₂(Si), which leaves", "length_ang": 2.039, "bond_order": 0.38, "charge": -0.96, "hydrogen_bonds_accepted": 0}, {"atoms": "Si2–O1", "group": "OH", "length_ang": 1.682, "bond_order": 0.68, "charge": -0.92, "hydrogen_bonds_accepted": 0, "angle_from_the_leaving_atom": 83}, {"atoms": "Si2–O3", "group": "OH", "length_ang": 1.656, "bond_order": 0.73, "charge": -0.95, "hydrogen_bonds_accepted": 0, "angle_from_the_leaving_atom": 91}, {"atoms": "Si2–O4", "group": "OH", "length_ang": 1.654, "bond_order": 0.73, "charge": -0.95, "hydrogen_bonds_accepted": 0, "angle_from_the_leaving_atom": 92}, {"atoms": "Si2–F7", "group": "F", "length_ang": 1.705, "bond_order": 0.5, "charge": -0.65, "hydrogen_bonds_accepted": 0, "angle_from_the_leaving_atom": 174}]}, {"point": "saddle 3", "what": "Between the two ends of its descents, H12 moves from O3 to O9.", "unstable_mode_per_cm": "727i", "that_mode_mostly_changes": ["O9–H12", "O3–H12"], "free_energy_at_25_C_kJ_per_mol": {"ωB97M-V": 59.0, "PBE0-D3(BJ)": 57.9, "r²SCAN-D4": 45.7, "LC-ωPBE-D3(BJ)": 63.7, "CCSD(T)": 65.7, "ωB97M-V in C-PCM": 61.1}, "energy_without_thermal_terms_by_ωB97M-V_kJ_per_mol": -14.8, "note": "By ωB97M-V, with the thermal terms, it lies under a neighbouring minimum, and so is no barrier from that side.", "centre": "Si2", "centre's_charge": 1.87, "centre's_neighbours": [{"atoms": "Si2–N5", "group": "NH₂(Si), which leaves", "length_ang": 2.056, "bond_order": 0.35, "charge": -0.94, "hydrogen_bonds_accepted": 0}, {"atoms": "Si2–O1", "group": "OH", "length_ang": 1.681, "bond_order": 0.68, "charge": -0.93, "hydrogen_bonds_accepted": 0, "angle_from_the_leaving_atom": 84}, {"atoms": "Si2–O3", "group": "OH", "length_ang": 1.613, "bond_order": 0.87, "charge": -1.04, "hydrogen_bonds_accepted": 0, "angle_from_the_leaving_atom": 92}, {"atoms": "Si2–O4", "group": "OH", "length_ang": 1.692, "bond_order": 0.64, "charge": -0.89, "hydrogen_bonds_accepted": 1, "angle_from_the_leaving_atom": 83}, {"atoms": "Si2–F7", "group": "F", "length_ang": 1.719, "bond_order": 0.5, "charge": -0.65, "hydrogen_bonds_accepted": 0, "angle_from_the_leaving_atom": 172}], "other_changing_bonds": [{"atoms": "O3–H12", "length_ang": 1.17, "bond_order": 0.46}, {"atoms": "O9–H12", "length_ang": 1.255, "bond_order": 0.4}]}, {"point": "intermediate 3", "what": "an adduct", "molecules": "Si₂H₇NO₃F⁻ + 3 H₂O", "free_energy_at_25_C_kJ_per_mol": {"ωB97M-V": 39.7, "PBE0-D3(BJ)": 43.5, "r²SCAN-D4": 33.2, "LC-ωPBE-D3(BJ)": 44.9, "CCSD(T)": 43.3, "ωB97M-V in C-PCM": 42.5}, "energy_without_thermal_terms_by_ωB97M-V_kJ_per_mol": -32.9, "centre": "Si2", "centre's_charge": 1.86, "centre's_neighbours": [{"atoms": "Si2–N5", "group": "NH₂(Si), which leaves", "length_ang": 2.085, "bond_order": 0.33, "charge": -0.94, "hydrogen_bonds_accepted": 0}, {"atoms": "Si2–O1", "group": "OH", "length_ang": 1.684, "bond_order": 0.68, "charge": -0.92, "hydrogen_bonds_accepted": 0, "angle_from_the_leaving_atom": 83}, {"atoms": "Si2–O3", "group": "OH", "length_ang": 1.684, "bond_order": 0.69, "charge": -0.93, "hydrogen_bonds_accepted": 0, "angle_from_the_leaving_atom": 83}, {"atoms": "Si2–O4", "group": "O", "length_ang": 1.607, "bond_order": 0.87, "charge": -1.04, "hydrogen_bonds_accepted": 3, "angle_from_the_leaving_atom": 91}, {"atoms": "Si2–F7", "group": "F", "length_ang": 1.727, "bond_order": 0.5, "charge": -0.66, "hydrogen_bonds_accepted": 0, "angle_from_the_leaving_atom": 171}]}, {"point": "saddle 4", "what": "Between the two ends of its descents, Si2–N5 breaks.", "unstable_mode_per_cm": "167i", "that_mode_mostly_changes": ["Si2–N5"], "free_energy_at_25_C_kJ_per_mol": {"ωB97M-V": 46.7, "PBE0-D3(BJ)": 50.9, "r²SCAN-D4": 40.3, "LC-ωPBE-D3(BJ)": 57.3, "CCSD(T)": 51.6, "ωB97M-V in C-PCM": 46.6}, "energy_without_thermal_terms_by_ωB97M-V_kJ_per_mol": -29.0, "centre": "Si2", "centre's_charge": 1.88, "centre's_neighbours": [{"atoms": "Si2–N5", "group": "NH₂(Si), which leaves", "length_ang": 2.336, "bond_order": 0.21, "charge": -0.97, "hydrogen_bonds_accepted": 0}, {"atoms": "Si2–O1", "group": "OH", "length_ang": 1.682, "bond_order": 0.66, "charge": -0.9, "hydrogen_bonds_accepted": 1, "angle_from_the_leaving_atom": 81}, {"atoms": "Si2–O3", "group": "O", "length_ang": 1.589, "bond_order": 0.95, "charge": -1.09, "hydrogen_bonds_accepted": 2, "angle_from_the_leaving_atom": 87}, {"atoms": "Si2–O4", "group": "OH", "length_ang": 1.672, "bond_order": 0.69, "charge": -0.92, "hydrogen_bonds_accepted": 0, "angle_from_the_leaving_atom": 80}, {"atoms": "Si2–F7", "group": "F", "length_ang": 1.696, "bond_order": 0.52, "charge": -0.64, "hydrogen_bonds_accepted": 0, "angle_from_the_leaving_atom": 171}]}, {"point": "the products' complex", "molecules": "SiH₂O₃F⁻ + SiH₅N + 3 H₂O", "free_energy_at_25_C_kJ_per_mol": {"ωB97M-V": -2.2, "PBE0-D3(BJ)": -7.4, "r²SCAN-D4": -15.4, "LC-ωPBE-D3(BJ)": 6.1, "CCSD(T)": -2.4, "ωB97M-V in C-PCM": -6.9}, "energy_without_thermal_terms_by_ωB97M-V_kJ_per_mol": -70.6, "centre": "Si2", "centre's_charge": 1.92, "centre's_neighbours": [{"atoms": "Si2–N5", "group": "NH₂(Si), which leaves", "length_ang": 3.693, "bond_order": 0, "charge": -1.01, "hydrogen_bonds_accepted": 1}, {"atoms": "Si2–O1", "group": "OH", "length_ang": 1.646, "bond_order": 0.73, "charge": -0.96, "hydrogen_bonds_accepted": 0}, {"atoms": "Si2–O3", "group": "O", "length_ang": 1.58, "bond_order": 0.98, "charge": -1.09, "hydrogen_bonds_accepted": 2}, {"atoms": "Si2–O4", "group": "OH", "length_ang": 1.645, "bond_order": 0.73, "charge": -0.96, "hydrogen_bonds_accepted": 0}, {"atoms": "Si2–F7", "group": "F", "length_ang": 1.636, "bond_order": 0.57, "charge": -0.61, "hydrogen_bonds_accepted": 0}], "imaginary_modes_counted_as_real_per_cm": ["23i", "9i"]}], "barrier": {"at_25_C_kJ_per_mol": {"ωB97M-V": 64.8, "PBE0-D3(BJ)": 60.4, "r²SCAN-D4": 48.3, "LC-ωPBE-D3(BJ)": 68.7, "CCSD(T)": 68.8, "ωB97M-V in C-PCM": 61.1}, "range_over_the_methods_kJ_per_mol": 20.5, "that_range_as_percent_of_ωB97M-V's_barrier": 32, "by_ωB97M-V_it_runs": "from the separate reactants to saddle 2", "its_parts_by_ωB97M-V_kJ_per_mol": {"energy_in_a_vacuum": -80.2, "the_continuum": 67.2, "zero_point_energy": 11.1, "thermal_enthalpy": -9.2, "minus_T_times_entropy": 75.8}, "the_same_rise_by_the_structures'_B3LYP-D4_kJ_per_mol": 76.5}, "rates": [{"celsius": 25, "barrier_by_ωB97M-V_kJ_per_mol": 64.8, "log10_of_the_rate_per_second_with_1_mol_per_L_of_etchant": {"ωB97M-V": 1.4, "PBE0-D3(BJ)": 2.2, "r²SCAN-D4": 4.3, "LC-ωPBE-D3(BJ)": 0.8, "CCSD(T)": 0.7, "ωB97M-V in C-PCM": 2.1}, "log10_of_the_dilute_rate_constant_from_the_separate_reactants_by_ωB97M-V_L_per_mol_s": 1.4}, {"celsius": 80, "barrier_by_ωB97M-V_kJ_per_mol": 77.9, "log10_of_the_rate_per_second_with_1_mol_per_L_of_etchant": {"ωB97M-V": 1.3, "PBE0-D3(BJ)": 2.0, "r²SCAN-D4": 3.8, "LC-ωPBE-D3(BJ)": 0.8, "CCSD(T)": 0.7, "ωB97M-V in C-PCM": 2.0}}], "net_reaction": {"about": "That bond's reaction with the neutral reagent, between separate molecules in the continuum with no explicit water, each at 1 mol/L but for water, which is pure. Against eight measured equilibria, ωB97M-V's net reactions are 28 kJ/mol (109%) too favourable for the four in which HF replaces a borate's OH, and 6 (47%) off on average for the rest. Against the NBS tables (Wagman et al., J. Phys. Chem. Ref. Data 11, Suppl. 2, 1982), ωB97M-V in SMD hydrates a lone HF 14 kJ/mol (43%) too weakly, and a water 4 kJ/mol (16%) too strongly, which by itself makes the side with HF too high.", "smiles": "F + O[Si](O)(O)N[SiH3] >> N[SiH3] + O[Si](O)(O)F", "free_energy_at_25_C_kJ_per_mol": {"ωB97M-V": -71.6, "PBE0-D3(BJ)": -68.0, "r²SCAN-D4": -76.7, "LC-ωPBE-D3(BJ)": -66.6, "CCSD(T)": -71.5, "ωB97M-V in C-PCM": -73.3}, "energy_without_thermal_terms_by_ωB97M-V_kJ_per_mol": -62.4}, "other_saddles_or_held_points": {"about": "These are the structures' own B3LYP-D4 energies, with no thermal terms, above the reactants' complex. None is on the paths above.", "list": [{"between": ["intermediate 3", "intermediate 1"], "is_a_saddle": true, "energy_kJ_per_mol": 78.0, "changing_bonds_ang": ["N–H 1.21", "O–H 1.66", "O–H 1.33"]}, {"between": ["the products' complex", "intermediate 1"], "is_a_saddle": true, "energy_kJ_per_mol": 83.1, "changing_bonds_ang": ["Si–N 1.96", "N–H 1.20", "O–H 1.65", "O–H 1.34"]}]}, "starts_in_the_search": 9703, "series": ["Si–NHSiH₃, with NH₂ or OH on the centre, in which what changes is the number of OH groups on the centre", "Si–NHSiH₃, with OH or F on the centre, in which what changes is the number of F groups on the centre", "Si(OH)–NHSiH₃, with OH or NHSiH₃ on the centre, in which what changes is the number of NHSiH₃ groups on the centre", "Si(OH)₃ bound to N, in which what changes is the group that leaves", "Si(OH)₃ bound to SiH₃ through a bridge, in which what changes is the bridge", "Si(OH)₃–NHSiH₃ with each etchant"], "structures_ang": {"the separate cluster": ["O 0.000 -0.064 -2.437", "Si -0.489 0.270 -0.905", "O 0.130 1.678 -0.326", "O -2.114 0.338 -1.137", "N 0.019 -0.865 0.258", "Si 0.918 -0.615 1.723", "H 0.947 -0.204 -2.588", "H -0.049 2.507 -0.793", "H -2.675 0.465 -0.358", "H -0.240 -1.836 0.075", "H 2.266 -0.049 1.460", "H 1.068 -1.937 2.377", "H 0.219 0.311 2.650"], "the reactants' complex": ["O 0.739 1.132 0.430", "Si 1.069 -0.304 -0.286", "O 1.294 -0.104 -1.902", "O -0.135 -1.386 -0.009", "N 2.489 -0.997 0.371", "Si 2.627 -2.414 1.354", "F -1.042 2.590 -0.690", "O -0.457 1.649 -3.017", "O -3.165 1.444 0.204", "O -2.200 -0.690 1.563", "H 0.047 1.727 0.010", "H -1.242 1.215 -3.382", "H -0.878 -1.126 0.600", "H 3.370 -0.529 0.156", "H 2.278 -3.661 0.623", "H 4.038 -2.514 1.803", "H 1.745 -2.349 2.548", "H -1.894 -0.387 2.432", "H -0.757 2.060 -2.155", "H -2.360 1.933 -0.140", "H -3.652 2.090 0.735", "H -2.577 0.119 1.125", "H 0.664 0.503 -2.372"], "saddle 1": ["O 0.325 1.284 -1.697", "Si 1.215 0.719 -0.408", "O 1.457 1.818 0.810", "O 2.738 0.772 -1.137", "N 1.238 -0.971 -0.021", "Si 0.395 -1.741 1.288", "F -0.761 0.495 0.451", "O -0.437 -2.086 -2.236", "O -0.899 2.105 2.480", "O -2.592 -0.660 -1.075", "H -0.620 1.358 -1.506", "H 0.712 2.010 1.410", "H 2.972 1.616 -1.545", "H 2.134 -1.408 -0.242", "H 1.178 -2.974 1.587", "H -0.978 -2.186 0.953", "H 0.352 -0.945 2.540", "H 0.214 -1.756 -1.581", "H -1.266 -1.642 -1.953", "H -1.421 2.889 2.253", "H -1.057 1.466 1.740", "H -1.953 -0.206 -0.470", "H -2.946 0.044 -1.639"], "intermediate 1": ["O -0.774 -1.296 -0.710", "Si -1.005 -0.192 0.559", "O 0.612 0.445 0.265", "O -1.675 1.326 0.183", "N -0.606 -0.636 2.190", "Si 0.943 -0.505 2.929", "F -2.634 -0.820 0.779", "O 2.537 -0.020 -1.532", "O 0.208 -0.325 -3.090", "O -0.987 2.156 -2.419", "H -1.523 -1.899 -0.813", "H 0.704 1.380 0.491", "H -2.639 1.342 0.272", "H -1.339 -1.074 2.745", "H 0.809 -1.039 4.314", "H 1.442 0.892 3.049", "H 2.011 -1.296 2.261", "H 1.842 0.105 -0.827", "H 2.951 -0.873 -1.330", "H 1.132 -0.208 -2.780", "H -0.218 -0.726 -2.295", "H -1.242 1.925 -1.498", "H -0.549 1.338 -2.745"], "saddle 2": ["O -1.972 -0.741 -0.082", "Si -1.097 -0.090 1.174", "O 0.277 -0.879 1.773", "O -1.634 1.356 1.851", "N 0.084 0.906 0.055", "Si 1.516 1.622 0.805", "F -2.078 -0.991 2.294", "O -1.540 -0.220 -2.805", "O 1.685 -2.348 -0.201", "O 0.914 -0.418 -1.932", "H -1.782 -0.485 -1.010", "H 0.078 -1.484 2.503", "H -2.294 1.222 2.546", "H -0.464 1.650 -0.389", "H 1.297 2.006 2.218", "H 1.873 2.843 0.038", "H 2.642 0.667 0.720", "H -0.555 -0.323 -2.622", "H -1.799 -1.020 -3.285", "H 1.483 -1.700 -0.926", "H 1.255 -1.924 0.571", "H 0.511 0.245 -0.928", "H 1.602 0.106 -2.367"], "intermediate 2": ["O 2.096 -1.632 -0.910", "Si 1.513 -0.937 0.506", "O 2.119 0.512 1.033", "O 0.236 -1.620 1.307", "N 0.259 0.029 -0.781", "Si -0.598 -0.986 -1.980", "F 2.636 -1.808 1.447", "O 0.705 2.842 0.827", "O -2.299 -0.670 1.213", "O -1.585 1.703 0.582", "H 2.795 -2.284 -0.755", "H 1.611 1.350 0.898", "H -0.688 -1.288 1.188", "H 0.857 0.690 -1.290", "H -0.852 -2.324 -1.413", "H 0.221 -1.070 -3.206", "H -1.891 -0.332 -2.292", "H 0.746 3.284 1.687", "H -0.246 2.461 0.757", "H -0.430 0.639 -0.271", "H -2.933 -1.006 0.563", "H -2.162 2.142 -0.059", "H -2.108 0.307 0.949"], "saddle 3": ["O -1.180 -1.082 -2.314", "Si -0.163 -1.376 -1.009", "O -0.762 -1.917 0.387", "O 1.431 -0.813 -1.095", "N -0.573 0.578 -0.521", "Si 0.165 1.859 -1.533", "F 0.297 -2.915 -1.621", "O 0.167 1.071 2.582", "O -1.751 -0.624 2.184", "O 2.489 0.223 1.309", "H -1.234 -1.831 -2.926", "H -1.243 -1.285 1.246", "H 2.054 -1.478 -1.425", "H -1.595 0.662 -0.511", "H -0.732 3.040 -1.509", "H 1.469 2.213 -0.939", "H 0.314 1.386 -2.922", "H -0.618 0.426 2.502", "H -0.210 1.961 2.529", "H 1.676 0.561 1.748", "H -1.882 -1.237 2.922", "H -0.285 0.720 0.457", "H 2.166 -0.142 0.458"], "intermediate 3": ["O -2.228 0.306 0.119", "Si -0.710 0.885 0.560", "O -0.493 1.393 2.150", "O 0.563 0.641 -0.390", "N -0.504 -1.016 1.391", "Si -0.925 -2.395 0.335", "F -1.097 2.483 0.033", "O 2.238 2.613 -0.851", "O 0.107 0.173 -2.950", "O 2.344 -1.256 -0.155", "H -2.760 0.961 -0.355", "H -0.560 2.354 2.244", "H 1.661 -0.515 -0.222", "H -1.073 -1.037 2.244", "H -0.108 -3.568 0.730", "H -2.355 -2.698 0.553", "H -0.662 -2.062 -1.076", "H 0.468 -1.078 1.709", "H 1.564 1.885 -0.673", "H 0.259 0.347 -1.971", "H -0.265 -0.720 -2.978", "H 2.827 -1.075 0.665", "H 1.710 3.381 -1.110"], "saddle 4": ["O -0.161 0.456 1.920", "Si 0.294 1.334 0.560", "O -0.719 1.472 -0.657", "O 1.941 1.454 0.300", "N 0.732 -0.826 -0.215", "Si 2.176 -1.621 0.398", "F 0.150 2.843 1.322", "O 0.186 0.739 -3.015", "O -2.148 -1.479 1.476", "O -2.703 -0.201 -0.936", "H -0.390 1.019 2.675", "H -3.516 0.324 -0.927", "H 2.313 2.297 0.597", "H -0.133 -1.334 -0.016", "H 2.351 -1.310 1.834", "H 3.338 -1.148 -0.384", "H 2.079 -3.099 0.258", "H 0.756 -0.680 -1.229", "H -0.172 1.038 -2.121", "H -2.451 -1.099 0.619", "H -1.456 -0.843 1.757", "H -0.517 0.191 -3.393", "H -1.951 0.471 -0.821"], "the products' complex": ["O 2.217 -1.211 0.028", "Si 0.943 -1.557 1.011", "O -0.442 -1.733 0.271", "O 0.933 -0.516 2.285", "N -0.573 1.740 1.702", "Si 0.062 2.541 0.294", "F 1.421 -2.940 1.743", "O 1.688 -0.426 -2.531", "O -0.791 -1.477 -2.290", "O -2.612 -0.364 0.897", "H 2.031 -0.917 -0.899", "H -1.788 -0.890 0.661", "H 0.431 0.335 2.130", "H -0.691 2.319 2.535", "H 0.262 1.513 -0.754", "H -0.816 3.608 -0.263", "H 1.362 3.157 0.657", "H 0.761 -0.782 -2.561", "H 1.584 0.538 -2.536", "H -0.866 -2.363 -2.674", "H -0.663 -1.623 -1.295", "H -3.021 -0.151 0.046", "H -1.433 1.199 1.541"]}, "run_times": ["search by a learned potential (OrbMol-v2) plus a model of solvation, 3 runs (10 to 23 atoms): 157 to 1,322 s each on 16 vCPUs (AMD EPYC, Intel Xeon).", "convergence of saddles, with the descents to their ends, by B3LYP-D4 in C-PCM water, in PySCF, 6 runs (23 atoms): 364 to 485 s each on 8 vCPUs (AMD EPYC).", "relaxation of the lowest candidates by B3LYP-D4 in C-PCM water, in PySCF, 5 runs (23 atoms): 298 to 392 s each on 8 vCPUs (AMD EPYC, Intel Xeon).", "vibrations by B3LYP-D4 in C-PCM water, in PySCF, 9 runs (23 atoms): 453 to 759 s each on 16 vCPUs (AMD EPYC).", "relaxation of the lowest candidates by B3LYP-D4 in C-PCM water, in PySCF, 5 runs (2 to 13 atoms): 12 to 172 s each on 4 vCPUs (AMD EPYC, Intel Xeon).", "vibrations by B3LYP-D4 in C-PCM water, in PySCF, 5 runs (2 to 13 atoms): 7 to 272 s each on 4 vCPUs (AMD EPYC, Intel Xeon).", "search by a learned potential (OrbMol-v2) plus a model of solvation, 3 runs (2 to 8 atoms): 11 to 142 s each on 4 vCPUs (AMD EPYC).", "def2-TZVPD single points in PySCF, in four functionals in SMD water, and in ωB97M-V also in C-PCM and a vacuum, 14 runs (2 to 23 atoms): 11 to 1,019 s each on 4 vCPUs (AMD EPYC, Intel Xeon)."]}